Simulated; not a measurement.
{"formula": "Y6RhSb2", "space_group": "P-62m", "property": "a calculation that gave no result", "of": {"calculation": "magnetocrystalline anisotropy", "settings": {"functional": "r2SCAN", "self-consistent": false}}, "method": {"name": "magnetocrystalline anisotropy, for the crystal as relaxed in r²SCAN+rVV10", "program": "dft"}, "notes": ["The remaining notes are on the crystal's structure and ground state.", "r²SCAN+rVV10 can give a metal moments that are too large, or that the real one lacks, and can choose the wrong order."], "structure": {"cell": {"a": 8.263, "c": 4.118}, "sites": [["Y", "3f", 0.403, 0, 0], ["Y", "3g", 0.7587, 0, 0.5], ["Rh", "1a", 0, 0, 0], ["Sb", "2d", "1/3", "2/3", 0.5]], "relaxed_in": "r²SCAN+rVV10", "starting_structure": "a calculated one from the Open Quantum Materials Database"}, "ground_state": {"method": "r²SCAN+rVV10", "program": "dft", "energy_above_hull_meV_per_atom": 9, "magnetic_order": "ferromagnetic"}, "notes_on_the_results": {"notes": ["The anisotropy is not settled, since the spins' response to spin–orbit coupling could not be solved."]}, "run_times": {"this_calculation": ["r²SCAN single point with force-theorem magnetic anisotropy, stopped by an error, 2 runs (9 atoms, 225 k-points, spin-polarised): 77 s to 1.8 min each on 16 vCPUs (AMD EPYC)."]}}